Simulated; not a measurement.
{"formula": "KLiGa2H8", "space_group": "R-3", "property": "refractive index and optical absorption", "method": {"name": "r²SCAN by independent particles, moved to HSE06's gap, without excitons, local fields, phonons or spin–orbit coupling", "program": "dft", "known_error": "In our tests on 54 crystals with direct gaps over 1.2 eV, it missed the refractive index measured below the gap by 3% on average, while Abbe numbers were about a quarter too high, and absorption near the edge was often only half the measured."}, "notes": ["The onsets share the error of HSE06's gap. In our tests on 19 crystals other than halides to which it gave over 6 eV, HSE06 missed the measured gap, mostly an edge of absorption, by 0.65 eV on average, and was usually too narrow.", "Coordinates of k are in the reciprocal axes of the conventional cell.", "The remaining notes are on the crystal's structure and ground state.", "The gap in r²SCAN is typically 20 to 30% too narrow, by our tests."], "structure": {"cell": {"a": 4.855, "c": 22.716}, "sites": [["K", "3a", 0, 0, 0], ["Li", "3b", 0, 0, 0.5], ["Ga", "6c", 0, 0, 0.2406], ["H", "6c", 0, 0, 0.3109], ["H", "18f", 0.0136, 0.3645, 0.887]], "relaxed_in": "r²SCAN", "starting_structure": "a calculated one, made by putting other elements into a structure from the Materials Project or the Crystallography Open Database and relaxing it with the learned potential PET-OMat"}, "values": {"refractive_index_at_long_wavelengths": 1.69, "electronic_permittivity": 2.87, "refractive_index_at_589_nm": 1.73, "refractive_index_at_589_nm_by_polarisation": {"across c": 1.73, "along c": 1.72}, "birefringence_at_long_wavelengths": 0.009, "birefringence_at_589_nm": 0.009, "abbe_number": 31, "onset_of_direct_absorption_at_1_per_μm_eV": 6.42, "onset_above_band_gap_eV": 0.28, "onset_of_direct_absorption_at_10_per_μm_eV": 6.62, "direct_absorption_at_589_nm_per_μm": 0, "efficiency_of_an_ideal_solar_cell_0.5_μm_thick_by_direct_absorption_percent": 0.0}, "ground_state": {"method": "r²SCAN", "program": "dft", "energy_above_hull_meV_per_atom": 11, "magnetic_order": "none"}, "notes_on_the_results": {"notes": ["Every transition is moved up by 0.67 eV, which makes the least direct gap 6.41 eV, as in HSE06. The band gap in HSE06 is 6.14 eV, and without phonons nothing is absorbed between the two.", "The transition across r²SCAN's least direct gap, at a point near k = (0.34, −0.32, 1.02), is weak: its Kane energy 2|p|²/m is 0.48 eV, as a mean over polarisations (0.19 across c and 1.1 along c). The first transition at that point whose mean Kane energy is 1 eV or more lies 0.19 eV higher.", "The polarisations' onsets lie close together: their spread, from where one reaches 1 per μm to where all do, is 0.06 eV.", "Up to 13 eV, the mean ε₂, smoothed by 0.1 eV, has a peak of 10 at 7.6 eV."]}, "run_times": {"this_property": ["HSE06 single point with band energies (12 atoms, 32 k-points, bands at 3 k-points): 9 s on 16 vCPUs (Intel Xeon).", "r²SCAN single point with independent-particle optics (12 atoms, 108 k-points, 60 bands, k·p interpolation between the k-points): 29 s on 4 vCPUs (Intel Xeon).", "r²SCAN single point with independent-particle optics (12 atoms, 108 k-points, 1 k-point for the optics, 25 empty bands): 11 s on 4 vCPUs (Intel Xeon).", "Together these used 5.1 vCPU-minutes."]}}